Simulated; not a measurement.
{"material": "amorphous SiO₂/largely crystalline HfO₂ with an oxide layer of 50% Li and 50% Ti", "family": "dipole layers between amorphous silica and largely crystalline hafnia", "design": {"dopant": "Li", "codopant": "Ti", "share": 50}, "added_cations_1e14_per_cm2": {"Li": 3.63, "Ti": 3.63}, "method": "Learned potentials made this structure. NEP89 quenched the two films, and PET-MAD relaxed them, and then, with every mass set to 25 u, melted the middle of the stack at 5000 K, held it at 3200 K for 4.5 ps, cooled it to 1400 K in 9 ps and then to 100 K, and relaxed it. r²SCAN at 500 eV (PAW, Γ point, dipole correction) then relaxed it for up to 12 steps, towards 0.12 eV/Å. Atoms tagged 0 stayed where the potentials put them, and those tagged 2 moved as one body. The undoped stacks' and crystalline oxides' values were calculated beforehand in the DFT code, with the same PAW files. A threshold shift is the vacuum step of a blank, which is the same stack with a layer of HfO₂, less this stack's.", "check_against_measurements": "This method missed its check: for six elements, differences between mean shifts were 0.32 V off, where 0.25 was allowed and predicting no change gives 0.44. That supports a large change's direction, and not its size. The other quantities are unchecked. No measured shift was compared for Li. Measured with Ti alone, in other stacks: about +0.25 V for 1 nm of its oxide (Maeng et al., Applied Physics Letters 96, 082905, 2010).", "limits": "There is no silicon channel, gate metal or fixed charge, and the layer was put at the interface by hand. The potentials have no explicit long-range electrostatics. PET-MAD's energies favour large dipoles more than r²SCAN's do, so it probably exaggerates differences between layers. The slab's free faces can set its gap. The melt's height is fixed by an assumed volume for each oxide, which the added thickness mostly repeats.", "note": "This is one small glass. Its step scatters from glass to glass by 0.6 to 1.2 V, depending on the layer, so only the mean of many is a prediction. A state's shares are as the DFT code divides it among the atoms, and another division would give other shares.", "zero_of_the_shifts": "The blank only adds HfO₂ to HfO₂, which should shift nothing, yet its vacuum step lies 0.26 ± 0.05 V from that of the stack with no layer, for an unknown cause. So the zero of these shifts is unsure by about that much, and those from the blank were mostly more negative than the measured ones.", "threshold_shift_of_all_cells_V": {"mean": -0.652, "standard_error": 0.075, "cells": 128, "mean_from_the_stack_with_no_layer": -0.387}, "r2SCAN": {"vacuum_step_hafnia_less_silica_eV": -0.337, "slab_gap_eV": 2.796, "highest_filled_state_shares": {"O": 0.95, "Si": 0.0, "Hf": 0.05, "Li": 0.0, "Ti": 0.0}, "lowest_empty_state_shares": {"O": 0.19, "Si": 0.01, "Hf": 0.01, "Li": 0.0, "Ti": 0.79}, "threshold_shift_V": -1.492, "largest_force_left_eV_per_angstrom": 0.446, "dopants": {"Li": {"effective_coordination_number": 3.19, "oxygen_bond_angstrom": 1.991, "share_of_its_oxygens_on_Si": 0.77, "share_of_its_oxygens_on_Hf": 0.46}, "Ti": {"effective_coordination_number": 4.15, "oxygen_bond_angstrom": 1.863, "share_of_its_oxygens_on_Si": 0.5, "share_of_its_oxygens_on_Hf": 0.38}}, "Si_O_Si_bridges": 41, "oxygens_on_one_Si": 14, "O_O_bonds": 0}, "structure_from_the_learned_potentials": {"cell_angstrom": [10.5, 10.5, 28.0], "elements": "O O Si O O Si O O O O Si Si O Si O O Si Si Si O Si O O O Si Si O O O O Si Si O O O O Si O O O O O Si O Si Si O Si O O O O Si O O O O O O O O Si O Si Si Si O O Si O O O O O Hf O O O O O O Hf Hf Hf Hf O Hf Hf O O O O O O O Hf O Hf O O O O O O Hf O Hf Hf O O Hf O Hf O O O O O Hf Hf Hf O O Hf O O O Hf O O O Hf Hf O O Hf O O O O Hf Hf O O Li Li O Ti Ti O Ti O O Li Ti O O O O Li O O", "tags": "100111001101111001110010100101000110100000010100001100010110011111110101211221212111122111112222212112211222112221221111111122221112212212112222111111111111111111", "positions_angstrom": [[10.366, 5.364, 11.018], [4.109, 6.675, 7.451], [1.584, 4.051, 7.975], [9.378, 8.718, 11.99], [7.714, 5.565, 10.862], [1.469, 4.938, 11.118], [2.352, 7.379, 5.698], [8.678, 5.124, 7.592], [4.161, 1.998, 10.149], [8.88, 3.531, 9.699], [1.629, 8.667, 6.419], [0.745, 4.369, 13.902], [4.261, 2.559, 12.668], [1.307, 9.346, 9.349], [8.053, 10.274, 13.589], [1.655, 8.47, 8.045], [7.398, 9.168, 8.508], [4.318, 1.995, 14.224], [8.89, 8.817, 13.557], [6.006, 8.844, 15.076], [3.836, 0.393, 6.276], [2.869, 3.189, 7.507], [3.811, 8.343, 12.335], [0.127, 3.354, 7.81], [4.012, 6.712, 12.303], [7.943, 5.652, 6.228], [7.91, 9.407, 5.408], [9.357, 0.789, 11.449], [6.96, 10.434, 7.587], [10.267, 9.664, 9.646], [5.672, 6.67, 7.871], [6.789, 10.482, 5.967], [5.194, 10.15, 5.726], [1.937, 0.408, 9.375], [2.727, 1.96, 14.52], [5.534, 3.272, 6.633], [9.144, 9.797, 10.817], [0.074, 8.82, 5.931], [6.182, 8.06, 8.567], [6.534, 6.389, 6.54], [7.602, 4.289, 5.355], [2.514, 9.981, 6.024], [3.943, 3.288, 6.277], [1.921, 8.552, 10.598], [9.007, 8.393, 6.133], [2.984, 9.431, 11.485], [3.984, 0.674, 7.882], [2.973, 6.073, 6.445], [8.116, 2.613, 7.258], [3.692, 1.853, 5.522], [1.334, 3.85, 12.372], [1.808, 4.325, 9.633], [9.042, 3.619, 8.106], [3.614, 4.779, 5.623], [7.008, 1.477, 5.322], [5.226, 6.413, 11.261], [8.846, 6.849, 5.581], [2.656, 5.956, 11.67], [9.813, 5.155, 14.021], [8.65, 8.45, 7.732], [5.913, 5.393, 8.839], [3.591, 0.675, 9.422], [4.094, 9.973, 10.381], [8.949, 4.515, 11.014], [5.185, 2.452, 11.346], [6.149, 5.35, 10.468], [10.12, 8.898, 14.595], [5.708, 3.886, 10.916], [7.038, 2.917, 6.092], [7.752, 9.605, 10.012], [1.665, 5.462, 7.196], [6.515, 1.58, 11.702], [0.309, 5.752, 22.671], [7.798, 2.201, 14.376], [2.265, 4.019, 18.589], [7.949, 7.493, 20.663], [5.228, 0.497, 20.858], [5.085, 2.898, 15.278], [7.993, 2.241, 22.617], [3.718, 9.21, 19.03], [0.303, 2.252, 22.676], [6.84, 0.136, 15.253], [2.543, 7.574, 18.466], [10.362, 5.756, 17.26], [5.128, 5.541, 17.564], [0.302, 9.254, 22.678], [6.701, 3.992, 22.244], [7.695, 7.539, 18.501], [9.189, 9.268, 18.941], [6.437, 6.716, 16.517], [7.067, 5.132, 14.451], [6.626, 5.847, 18.904], [7.949, 3.99, 20.659], [7.993, 9.238, 22.623], [5.228, 3.997, 20.854], [1.451, 7.503, 22.249], [10.478, 0.5, 20.86], [2.529, 0.379, 18.58], [2.699, 7.508, 20.662], [3.637, 4.06, 17.158], [0.605, 0.417, 16.103], [7.949, 0.489, 20.664], [5.228, 7.5, 20.856], [8.619, 2.197, 18.89], [4.83, 2.286, 17.195], [10.476, 7.502, 20.862], [4.113, 2.248, 21.144], [6.699, 7.493, 22.247], [3.964, 2.171, 19.07], [9.205, 5.642, 18.972], [1.449, 0.502, 22.252], [7.998, 5.737, 22.618], [9.364, 2.247, 21.146], [8.758, 4.418, 16.622], [5.552, 2.246, 22.671], [2.744, 9.254, 22.622], [0.352, 2.961, 14.609], [1.437, 2.119, 18.367], [7.919, 4.053, 18.523], [10.253, 9.154, 16.688], [1.456, 2.136, 16.122], [7.88, 7.594, 13.851], [1.86, 5.405, 14.466], [7.795, 0.225, 18.475], [2.7, 4.0, 20.658], [2.75, 5.752, 22.613], [2.747, 2.255, 22.62], [9.366, 5.746, 21.145], [1.13, 7.267, 16.552], [6.171, 3.739, 17.672], [3.847, 5.83, 19.082], [9.362, 9.249, 21.149], [6.698, 0.492, 22.249], [8.457, 10.191, 16.566], [5.556, 5.746, 22.668], [4.116, 5.749, 21.14], [9.104, 7.423, 17.022], [10.478, 3.997, 20.86], [1.312, 5.875, 18.741], [1.32, 9.266, 18.151], [1.454, 4.0, 22.247], [4.112, 9.25, 21.147], [5.551, 9.245, 22.675], [2.699, 0.506, 20.665], [0.776, 0.886, 11.05], [1.327, 9.877, 14.116], [3.271, 1.0, 16.831], [2.574, 6.954, 15.298], [6.366, 7.025, 14.722], [0.96, 4.082, 16.952], [8.084, 1.688, 12.622], [5.075, 0.565, 14.234], [4.528, 6.514, 13.863], [2.302, 2.09, 12.742], [8.415, 4.113, 14.731], [3.698, 6.977, 16.822], [2.183, 0.107, 12.241], [2.555, 8.523, 14.642], [6.354, 0.976, 17.106], [4.285, 9.298, 14.253], [8.696, 3.448, 12.24], [6.604, 9.131, 18.593]]}, "structure_after_r2SCAN": {"cell_angstrom": [10.5, 10.5, 28.0], "elements": "O O Si O O Si O O O O Si Si O Si O O Si Si Si O Si O O O Si Si O O O O Si Si O O O O Si O O O O O Si O Si Si O Si O O O O Si O O O O O O O O Si O Si Si Si O O Si O O O O O Hf O O O O O O Hf Hf Hf Hf O Hf Hf O O O O O O O Hf O Hf O O O O O O Hf O Hf Hf O O Hf O Hf O O O O O Hf Hf Hf O O Hf O O O Hf O O O Hf Hf O O Hf O O O O Hf Hf O O Li Li O Ti Ti O Ti O O Li Ti O O O O Li O O", "tags": "100111001101111001110010100101000110100000010100001100010110011111110101211221212111122111112222212112211222112221221111111122221112212212112222111111111111111111", "positions_angstrom": [[10.237, 5.19, 11.109], [4.109, 6.675, 7.451], [1.584, 4.051, 7.975], [9.317, 8.38, 11.789], [7.629, 5.421, 10.918], [1.329, 4.742, 11.122], [2.352, 7.379, 5.698], [8.678, 5.124, 7.592], [4.058, 1.854, 10.216], [8.823, 3.442, 9.682], [1.629, 8.667, 6.419], [0.668, 3.72, 13.825], [4.393, 2.563, 12.692], [1.281, 9.295, 9.359], [7.925, 9.858, 13.366], [1.655, 8.47, 8.045], [7.398, 9.168, 8.508], [4.482, 1.998, 14.221], [8.675, 8.344, 13.306], [5.731, 8.397, 14.916], [3.836, 0.393, 6.276], [2.869, 3.189, 7.507], [3.783, 8.13, 12.277], [0.127, 3.354, 7.81], [3.846, 6.494, 12.23], [7.943, 5.652, 6.228], [7.91, 9.407, 5.408], [9.439, 0.548, 11.484], [6.96, 10.434, 7.587], [10.225, 9.542, 9.552], [5.672, 6.67, 7.871], [6.789, 10.482, 5.967], [5.194, 10.15, 5.726], [1.902, 0.345, 9.385], [2.948, 1.81, 14.663], [5.534, 3.272, 6.633], [9.164, 9.608, 10.763], [0.074, 8.82, 5.931], [6.182, 8.06, 8.567], [6.534, 6.389, 6.54], [7.602, 4.289, 5.355], [2.514, 9.981, 6.024], [3.943, 3.288, 6.277], [1.853, 8.472, 10.606], [9.007, 8.393, 6.133], [3.003, 9.274, 11.46], [3.984, 0.674, 7.882], [2.973, 6.073, 6.445], [8.116, 2.613, 7.258], [3.692, 1.853, 5.522], [1.194, 3.489, 12.194], [1.745, 4.29, 9.611], [9.042, 3.619, 8.106], [3.614, 4.779, 5.623], [7.008, 1.477, 5.322], [5.054, 6.153, 11.209], [8.846, 6.849, 5.581], [2.448, 5.799, 11.694], [9.795, 4.477, 14.353], [8.65, 8.45, 7.732], [5.913, 5.393, 8.839], [3.552, 0.56, 9.416], [4.059, 9.793, 10.286], [8.831, 4.338, 11.05], [5.18, 2.31, 11.302], [6.093, 5.196, 10.444], [9.85, 8.232, 14.392], [5.757, 3.664, 10.713], [7.038, 2.917, 6.092], [7.732, 9.598, 10.008], [1.665, 5.462, 7.196], [6.459, 1.334, 11.576], [0.013, 4.875, 22.397], [7.697, 1.761, 14.229], [1.846, 3.281, 18.364], [7.654, 6.616, 20.389], [4.933, -0.379, 20.584], [5.218, 2.86, 15.361], [7.698, 1.365, 22.343], [3.444, 8.339, 18.766], [0.008, 1.375, 22.402], [6.732, -0.431, 15.066], [2.26, 6.735, 18.23], [10.007, 4.977, 16.858], [4.836, 4.623, 17.22], [0.006, 8.378, 22.404], [6.406, 3.116, 21.97], [7.397, 6.723, 18.209], [8.921, 8.434, 18.649], [6.068, 6.03, 16.224], [6.866, 4.774, 14.009], [6.302, 5.064, 18.54], [7.654, 3.114, 20.385], [7.698, 8.362, 22.349], [4.933, 3.121, 20.58], [1.156, 6.626, 21.975], [10.183, -0.377, 20.586], [2.293, -0.48, 18.316], [2.403, 6.632, 20.388], [3.208, 3.12, 16.972], [0.464, -0.349, 15.816], [7.653, -0.387, 20.39], [4.933, 6.624, 20.582], [8.41, 1.374, 18.658], [4.507, 1.437, 16.974], [10.181, 6.626, 20.588], [3.818, 1.372, 20.87], [6.404, 6.617, 21.973], [3.774, 1.127, 18.798], [8.894, 4.819, 18.661], [1.154, -0.374, 21.978], [7.703, 4.86, 22.344], [9.069, 1.37, 20.872], [8.217, 3.736, 16.371], [5.257, 1.369, 22.397], [2.449, 8.377, 22.348], [0.487, 2.149, 14.167], [1.224, 1.3, 18.099], [7.604, 3.205, 18.296], [10.003, 8.396, 16.499], [1.324, 1.394, 15.929], [7.56, 7.214, 13.506], [1.829, 4.7, 14.36], [7.532, -0.566, 18.251], [2.404, 3.124, 20.384], [2.454, 4.876, 22.339], [2.451, 1.379, 22.346], [9.071, 4.87, 20.871], [0.821, 6.532, 16.249], [5.712, 2.804, 17.906], [3.524, 4.924, 18.771], [9.067, 8.373, 20.875], [6.402, -0.384, 21.975], [8.287, 9.55, 16.347], [5.26, 4.87, 22.394], [3.821, 4.873, 20.866], [8.785, 6.666, 16.693], [10.183, 3.121, 20.586], [0.941, 5.105, 18.382], [1.042, 8.433, 17.933], [1.158, 3.124, 21.973], [3.816, 8.373, 20.873], [5.256, 8.369, 22.401], [2.404, -0.37, 20.391], [0.833, 0.899, 11.205], [0.971, 9.209, 14.155], [3.038, 0.049, 16.543], [2.342, 6.361, 15.094], [6.087, 6.57, 14.509], [0.503, 3.213, 16.696], [8.024, 1.346, 12.501], [5.101, 0.48, 14.252], [4.299, 6.115, 13.752], [2.222, 1.731, 12.978], [8.054, 3.649, 14.507], [3.41, 6.177, 16.6], [2.287, -0.031, 12.249], [2.316, 7.978, 14.498], [6.162, 0.294, 16.912], [3.924, 9.155, 14.442], [8.576, 3.213, 12.236], [6.343, 8.34, 18.293]]}, "run_times": ["melt and quench of 2 cells with the learned potential PET-MAD, 64 runs (162 atoms): 2,114 to 5,623 s each on 4 vCPUs (AMD EPYC, Intel Xeon).", "r²SCAN relaxation, 128 runs (162 atoms): 72 to 1,006 s each on 16 vCPUs (AMD EPYC, Intel Xeon).", "HSE06 single point, 4 runs (162 atoms): 407 to 1,090 s each on 16 vCPUs (AMD EPYC, Intel Xeon)."]}